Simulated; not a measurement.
{"formula": "BaLaMg2", "space_group": "Pmm2", "property": "electric field gradients and quadrupole couplings", "method": {"name": "r²SCAN", "program": "dft", "known_error": "In our tests on 74 crystals, 83 quadrupole couplings of various elements lay typically 10% from the measured ones, and within 25% four times in five, though small ones can be far off."}, "notes": ["The gradients are for atoms at rest. Vzz is the tensor's principal value of largest size. A coupling is the size of eQVzz/h, for the isotope's tabulated quadrupole moment Q (Stone, IAEA, INDC(NDS)-0833, 2021). A site's number counts its element's sites in the structure's order."], "caution": "Some of these results are doubtful; see the notes after them.", "values": {"sites": {"Ba": {"Vzz_1e21_V_per_m2": 7.49, "asymmetry": 0.45, "isotope": "137Ba", "quadrupole_coupling_size_MHz": 42.8, "highest_NQR_line_MHz": 22.1}, "La": {"Vzz_1e21_V_per_m2": 1.67, "asymmetry": 0.54, "Vzz_axis": "along b", "isotope": "139La", "quadrupole_coupling_size_MHz": 8.33, "highest_NQR_line_MHz": 1.73}, "Mg1": {"Vzz_1e21_V_per_m2": -0.79, "asymmetry": 0.6, "isotope": "25Mg", "quadrupole_coupling_size_MHz": 3.78, "highest_NQR_line_MHz": 1.07}, "Mg2": {"Vzz_1e21_V_per_m2": -0.67, "asymmetry": 0.6, "isotope": "25Mg", "quadrupole_coupling_size_MHz": 3.23, "highest_NQR_line_MHz": 0.913}}}, "structure": {"cell": {"a": 3.909, "b": 5.896, "c": 6.113}, "sites": [["Ba", "1a", 0, 0, 0], ["La", "1b", 0, 0.5, 0.4099], ["Mg", "1c", 0.5, 0, 0.5076], ["Mg", "1d", 0.5, 0.5, 0.8869]], "relaxed_in": "r²SCAN", "starting_structure": "a calculated one from the Alexandria database"}, "ground_state": {"method": "r²SCAN", "program": "dft", "energy_above_hull_meV_per_atom": 81, "magnetic_order": "none"}, "notes_on_the_results": {"notes": ["At Ba, Mg1 and Mg2, a coarser mesh of k-points may change the gradient by up to a quarter, or by 0.04 × 10²¹ V/m² where it is small.", "The remaining notes are on the crystal's structure and ground state.", "Another structure of this formula, one from Alexandria in space group P4/mmm, lies 42 meV per atom below the crystal."]}, "run_times": {"this_property": ["r²SCAN single point with electric field gradients, 2 runs (4 atoms): 12 s (2,700 k-points) and 41 s (7,056 k-points) on 16 vCPUs (Intel Xeon)."]}}